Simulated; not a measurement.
{"conductor": "CuAl2 (θ phase)", "boundary": "(211) twin boundary", "disorientation_deg": 68, "guest": "Ti in place of Al", "series": ["The resistance that guests add to the (211) twin boundary of CuAl2 (θ phase)", "The resistance that Ti adds to conductors' grain boundaries"], "method": "Landauer transmission at zero bias between two semi-infinite perfect crystals, from plane-wave PAW DFT in our DFT code, in r²SCAN, PBEsol and LAK (the meta-GGA of Lebeda, Aschebrock and Kümmel), all on one structure. The junction's potential comes from a slab of 120 atoms, with about 15 Å or more of each crystal, k-points that span 38 Å or more, a Gaussian smearing of 0.1 eV and no search for lower electronic states. Each crystal's potential comes from a bulk run of its own. The plane waves fade out smoothly around 450 eV in r²SCAN, 360 eV in PBEsol and 570 eV in LAK. The conductance per area, G, is averaged over the electrons' energies at 300 K, with the atoms at rest, and is summed over 941 inequivalent k-points in r²SCAN, which the program refined. With G₁ and G₂ the perfect crystals' ballistic conductances, the specific resistance is 1/G − (1/G₁ + 1/G₂)/2, a formula that takes the arriving electrons' directions to be randomised. 1 fΩ m² is 10⁻¹⁵ Ω m². Those sizes and methods are of the cell with 2.71 guests per nm². The clean boundary has the same cutoffs, in its own repeat.", "structure_found_by": "The clean boundary is flat, ordered and at 0 K. 873 trials on interatomic potentials, ranked by the learned potential PET-MAD, proposed its forms, at the crystal's own composition. r²SCAN relaxed the best in a periodic bicrystal, whose boundaries are about 14 Å apart, and this is the lowest that ended soundly, or the simplest that ties with it. It was then set between two perfect crystals at r²SCAN's lattice, which were held at the offset of that bicrystal's grains, and r²SCAN relaxed the 19 Å between them again, in a slab with about 7 Å or more of each. At 1.36 guests per nm², a learned potential proposed the guest's sites, r²SCAN relaxed 8 of them, and the lowest sound one was taken. Each denser cell starts from that site in a smaller repeat, with no new search, so it needn't be the lowest form at its coverage, and whether it would form wasn't calculated. Every cell was relaxed as a bicrystal with guests at one of its two boundaries, whose grains could part and slide, and then between perfect crystals as the clean one was. The guests are an ordered array, and not a random one. The dilute guest had no moment over 0.1 μB, so no cell has spin.", "tests": "On 15 ordered grain boundaries in 11 conductors, 25 Å of each crystal in the slab changed the resistance by at most 0.5%. Relaxing a region about 10 Å thicker around each of those boundaries changed its resistance by at most 2%. As a second code, SIESTA with TBtrans repeated 200 of our smaller ordered boundaries in PBEsol, on the same structures and by the same formula. Of those, 95 had a guest, and 183 were drawn at random. It gave no result on 2 more. Our DFT code's whole resistance differed from SIESTA's by a median 1.3%, and by at most 20%. In seven null tests, in which the guest was the host's own atom in a shaken supercell, the resistance came within 1.5% of the clean boundary's, and our margin for a real change is twice that. Without the refined run, what the guests add in the main method moved by a median 0.2% of the clean boundary's resistance, and by at most 3%, in 51 cells of 19 cases. A null test at copper's coherent twin was then 3.6% off, so without that run the margin is 7% at a boundary that reflects under a tenth.", "lab_check": "We found no usable measurement of what a known amount of an impurity adds to a boundary's resistance. On elemental metals' clean boundaries this method missed its lab check, as in earlier studies, since real polycrystals resisted up to several times as much.", "doubts": ["Some of these results are doubtful; see the notes after them."], "the_dilute_site": {"about": "In r²SCAN, PBEsol and RPBE, on r²SCAN's structures, scaled to each method's lattice, at a fixed length and at 0 K. A negative energy favours the boundary over the guest's lowest such site in the bulk. In 20 tests, twice the area moved such an energy by about 0.04 eV on average (3 to 6% of the mean size), and by 0.2 eV at most. The lab check above isn't of these energies.", "sort": "in place of Al", "distance_from_the_boundary's_plane_A": 0.82, "segregation_energy_eV": {"r²SCAN": -0.57, "PBEsol": -0.57, "RPBE": -0.54}}, "by_coverage": [{"guests_per_nm2": 1.36, "guests'_spacing_along_their_rows_and_between_those_A": [8.4, 8.8], "doubts": ["Some of these results are doubtful; see the notes after them."], "results": {"r²SCAN": {"specific_resistance_fOhm_m2": 1.05, "conductance_per_fOhm_m2": 0.4766, "perfect_crystal's_ballistic_conductance_per_fOhm_m2": 0.952, "percent_of_channels_reflected": 49.9, "program's_estimate_of_the_k_sum's_error_in_the_conductance_percent": 0.8}, "PBEsol": {"specific_resistance_fOhm_m2": 0.991, "conductance_per_fOhm_m2": 0.499, "perfect_crystal's_ballistic_conductance_per_fOhm_m2": 0.987, "percent_of_channels_reflected": 49.5, "program's_estimate_of_the_k_sum's_error_in_the_conductance_percent": 0.8}, "LAK": {"specific_resistance_fOhm_m2": 1.07, "conductance_per_fOhm_m2": 0.4658, "perfect_crystal's_ballistic_conductance_per_fOhm_m2": 0.933, "percent_of_channels_reflected": 50.1, "program's_estimate_of_the_k_sum's_error_in_the_conductance_percent": 0.8}}, "clean_boundary's_specific_resistance_fOhm_m2": {"r²SCAN": 0.914, "PBEsol": 0.867, "LAK": 0.948}, "added_resistance_fOhm_m2": {"r²SCAN": 0.134, "PBEsol": 0.125, "LAK": 0.127}, "added_as_percent_of_the_clean": {"r²SCAN": 15, "PBEsol": 14, "LAK": 13}, "agreement": "All 3 methods with a value have it raise the resistance, by 13% to 15%.", "in_r²SCAN": {"guest's_neighbours_within_1.25_times_its_shortest_bonds_A": {"Cu": [2.66, 2.71, 2.78, 2.81, 2.91, 3.01, 3.08], "Al": [2.67, 2.83, 2.85, 2.85, 2.88, 2.88, 2.98]}, "widening_over_the_clean_boundary_A": 0.02, "grains'_slide_from_the_start_A": 0.17, "largest_change_in_a_distance_under_3.5_A_from_the_start_A": 0.05, "guest's_Bader_charge_e": 1.21}, "notes_on_the_results": {"doubts": ["In r²SCAN and PBEsol and LAK this cell or the clean one lacks the second, refined self-consistent run, so their difference is less sure."]}}, {"guests_per_nm2": 2.71, "guests'_spacing_along_their_rows_and_between_those_A": [4.9, 7.6], "doubts": ["Some of these results are doubtful; see the notes after them."], "results": {"r²SCAN": {"specific_resistance_fOhm_m2": 1.13, "conductance_per_fOhm_m2": 0.4591, "perfect_crystal's_ballistic_conductance_per_fOhm_m2": 0.952, "percent_of_channels_reflected": 51.8, "program's_estimate_of_the_k_sum's_error_in_the_conductance_percent": 0.7}, "PBEsol": {"specific_resistance_fOhm_m2": 1.07, "conductance_per_fOhm_m2": 0.4811, "perfect_crystal's_ballistic_conductance_per_fOhm_m2": 0.987, "percent_of_channels_reflected": 51.3, "program's_estimate_of_the_k_sum's_error_in_the_conductance_percent": 0.7}, "LAK": {"specific_resistance_fOhm_m2": 1.15, "conductance_per_fOhm_m2": 0.451, "perfect_crystal's_ballistic_conductance_per_fOhm_m2": 0.933, "percent_of_channels_reflected": 51.7, "program's_estimate_of_the_k_sum's_error_in_the_conductance_percent": 0.8}}, "clean_boundary's_specific_resistance_fOhm_m2": {"r²SCAN": 0.914, "PBEsol": 0.867, "LAK": 0.948}, "added_resistance_fOhm_m2": {"r²SCAN": 0.214, "PBEsol": 0.199, "LAK": 0.198}, "added_as_percent_of_the_clean": {"r²SCAN": 23, "PBEsol": 23, "LAK": 21}, "agreement": "All 3 methods with a value have it raise the resistance, by 21% to 23%.", "in_r²SCAN": {"guest's_neighbours_within_1.25_times_its_shortest_bonds_A": {"Cu": [2.66, 2.67, 2.74, 2.84, 2.97, 2.99, 3.08], "Al": [2.69, 2.84, 2.87, 2.88, 2.88, 2.89, 2.98]}, "widening_over_the_clean_boundary_A": 0.01, "grains'_slide_from_the_start_A": 0.45, "largest_change_in_a_distance_under_3.5_A_from_the_start_A": 0.18, "guest's_Bader_charge_e": 1.23}, "notes_on_the_results": {"doubts": ["From its start at the searched site the grains slid by 0.5 Å, and neighbours' distances changed by up to 0.2 Å. So the boundary has changed its form, and the added resistance includes that.", "In r²SCAN and PBEsol and LAK this cell or the clean one lacks the second, refined self-consistent run, so their difference is less sure."]}}], "the_boundary": {"about": "In r²SCAN, for the clean boundary in the periodic bicrystal. A bond joins unlike atoms within 3.2 Å. An atom is disturbed if its neighbours lie, as a root mean square, over a tenth of the shortest bond from their places in either grain.", "lattice_constants_A": [6.001, 6.001, 4.8], "energy_J_m2": 0.283, "excess_volume_A3_per_A2": 0.0, "repeat's_area_A2": 36.9, "the_boundary's_plane_is": "no mirror or glide plane", "disturbed_atoms_per_nm2": 35.2, "net_bonds_missing_per_nm2": 2.7, "shortest_distances_A": {"bicrystal": {"Al–Al": 2.63, "Al–Cu": 2.45, "Cu–Cu": 2.38}, "bulk": {"Al–Al": 2.7, "Al–Cu": 2.56, "Cu–Cu": 2.4}}}, "structure_at_2.71_guests_per_nm2": {"guest's_place_among_the_atoms_between_counted_from_0": 21, "repeat_in_the_plane_A": [[7.6847, 0.0, 0.0], [0.8445, 4.8015, 0.0]], "lower_crystal": {"fills_the_heights_below_A": 4.833, "vectors_A": [[0.8445, 4.8015, 0.0], [-7.6847, 0.0, 0.0], [-3.8423, -1.8753, 2.3425]], "atoms_A": [["Cu", 8.478, 4.681, 6.59], ["Cu", 6.979, 6.144, 7.761], ["Al", 12.317, 5.281, 8.294], ["Al", 6.982, 3.668, 8.399], ["Al", 9.974, 3.137, 7.974], ["Al", 9.326, 5.812, 8.72]]}, "atoms_between_A": [["Cu", 2.294, 3.222, 5.411], ["Al", 5.282, 0.213, 5.639], ["Al", 7.633, 2.356, 5.957], ["Al", 2.294, 0.745, 6.055], ["Al", 4.633, 2.888, 6.389], ["Cu", 8.475, 4.686, 6.586], ["Cu", 6.125, 1.348, 7.766], ["Al", 2.281, 3.147, 7.972], ["Al", 3.787, 0.479, 8.307], ["Al", 6.98, 3.676, 8.4], ["Al", 0.793, 1.029, 8.706], ["Cu", 4.625, 2.806, 8.953], ["Cu", 3.107, 4.266, 10.097], ["Al", 6.086, 1.244, 10.32], ["Al", 0.729, 3.431, 10.692], ["Al", 3.105, 1.784, 10.762], ["Al", 5.384, 3.993, 11.132], ["Cu", 0.73, 0.941, 11.215], ["Cu", 6.802, 2.437, 12.336], ["Al", 2.94, 4.099, 12.647], ["Al", 4.612, 1.565, 13.151], ["Ti", 7.909, 4.669, 13.259], ["Al", 1.314, 2.003, 13.349], ["Cu", 5.185, 3.974, 13.675], ["Cu", 6.682, 2.421, 14.767], ["Al", 2.859, 0.581, 15.131], ["Al", 5.74, 0.135, 15.584], ["Al", 1.229, 3.352, 15.601], ["Al", 4.371, 2.77, 15.82], ["Cu", 0.504, 0.964, 15.905], ["Cu", 2.845, 4.28, 17.195], ["Al", 6.696, 2.477, 17.371], ["Al", 4.325, 0.347, 17.784], ["Al", 2.009, 1.933, 17.83], ["Al", 8.204, 4.627, 18.146], ["Cu", 4.36, 2.818, 18.372], ["Cu", 5.872, 1.353, 19.526], ["Al", 2.867, 4.345, 19.755], ["Al", 0.538, 2.2, 20.055], ["Al", 5.864, 3.821, 20.179], ["Al", 3.521, 1.677, 20.498], ["Cu", 8.208, 4.676, 20.695], ["Cu", 2.021, 3.208, 21.876], ["Al", 5.872, 1.418, 22.084], ["Al", 4.367, 4.078, 22.416], ["Al", 1.186, 0.88, 22.512], ["Al", 7.363, 3.547, 22.831], ["Cu", 3.528, 1.753, 23.056]], "upper_crystal": {"fills_the_heights_above_A": 23.632, "vectors_A": [[-0.8445, -4.8015, 0.0], [7.6847, 0.0, 0.0], [3.8423, 1.8753, 2.3425]], "atoms_A": [["Cu", -0.319, -0.128, 20.704], ["Cu", 1.18, -1.592, 21.875], ["Al", -4.158, -0.729, 22.408], ["Al", 1.177, 0.884, 22.513], ["Al", -1.815, 1.415, 22.087], ["Al", -1.167, -1.26, 22.833]]}}, "notes_on_the_results": {"doubts": ["Its disturbed atoms lie in separate layers, or spread over more than 9 Å, so it may include a fault beside the named boundary, and its values are those of the whole."]}, "run_times": ["r²SCAN relaxation between two leads, in our DFT code (84 atoms): 11 s on one H200.", "r²SCAN relaxation of a bicrystal and its third vector, in our DFT code, 2 runs (144 atoms): 108 to 271 s each on 32 vCPUs (AMD EPYC 9755, Intel Xeon).", "r²SCAN relaxation between two leads, in our DFT code, 2 runs (84 to 168 atoms): 49 to 179 s each on 32 vCPUs (AMD EPYC, AMD EPYC 9755).", "r²SCAN transmission in our DFT code, 3 runs (120 to 240 atoms): 1,602 to 3,456 s each on 32 vCPUs (Intel Xeon).", "PBEsol transmission in our DFT code, 3 runs (120 to 240 atoms): 2,269 to 2,523 s each on 32 vCPUs (AMD EPYC, Intel Xeon).", "LAK transmission in our DFT code, 3 runs (120 to 240 atoms): 1,368 to 3,863 s each on 32 vCPUs (AMD EPYC).", "r²SCAN relaxation of a bicrystal and its third vector, in our DFT code, 2 runs (72 atoms): 87 to 118 s each on 16 vCPUs (Intel Xeon)."]}